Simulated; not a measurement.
{"formula": "Cd2SnGeP4", "space_group": "I-4", "property": "point defect", "of": {"defect": "Sb on Ge's site"}, "method": {"name": "r²SCAN supercell at one k-point, searched from several starting structures in PBEsol, corrected for its size, and set against HSE06's band edges", "program": "VASP 6.6.1, with our DFT code for the band edges and the permittivity, and pydefect 0.10.1 for the correction", "known_error": "Twenty donors' levels were 0.15 eV from measured ones on average, but the seven deeper than 0.1 eV were 0.4 off and the worst 1.4; formation energies were 0.5 eV off for Schottky and Frenkel pairs, nearly all in halides, and a like calculation of neutral oxygen vacancies was 0.8 eV off."}, "notes": ["Charges from +1 to −1 were calculated, in a supercell of 48 atoms whose images lie 10.8 Å apart. There, at one mean-value k-point, away from Γ, VASP relaxed eleven defect structures with PBEsol, and then, with r²SCAN, the best at each charge that the defect held. A relaxation stops, often at its first step in the second functional, once it is predicted to gain under 4 meV more in the first or 8 meV in the second, and that gain is counted. One that runs out of steps may have up to 50 meV left. The size correction (after Kumagai and Oba) uses a static permittivity of 13.4.", "Only the nearest neighbours are listed, so longer bonds may be left out."], "caution": "Some of these results are doubtful; see the notes after them.", "structure": {"cell": {"a": 5.845, "c": 11.227}, "sites": [["Cd", "2a", 0, 0, 0], ["Cd", "2c", 0, 0.5, 0.25], ["Sn", "2b", 0, 0, 0.5], ["Ge", "2d", 0, 0.5, 0.75], ["P", "8g", 0.2293, 0.2649, 0.6309]], "relaxed_in": "r²SCAN", "starting_structure": "a calculated one from the Open Quantum Materials Database"}, "values": {"host_band_gap_eV": 1.4, "stable_charges": [1, 0], "transition_levels": [{"charges": "+1/0", "above_valence_band_eV": 1.36, "below_conduction_band_eV": 0.03}], "formation_energy_with_fermi_level_at_valence_band_top_eV": {"+1": 0.22, "0": 1.59, "-1": 3.24}, "formation_energy_with_fermi_level_in_mid_gap_eV": 0.92, "growth_for_these_energies": {"favours_the_defect": "most", "chemical_potentials_from_elements_at_0_K_eV": {"Sb": 0.0, "Ge": -0.07}, "in_equilibrium_with": ["elemental Sb", "solid CdGeP₂ from the Materials Project", "solid CdP₂ from the Materials Project"]}, "unpaired_electrons": {"+1": 0, "0": 1}}, "ground_state": {"method": "r²SCAN", "program": "our DFT code", "energy_above_hull_meV_per_atom": 4, "magnetic_order": "none"}, "notes_on_the_results": {"notes": ["Aligned by the mean electrostatic potential, HSE06's valence-band top lies 0.25 eV below r²SCAN's, and its conduction-band bottom 0.13 eV above r²SCAN's, whose gap is 1.01 eV with the supercell's settings. These values leave out spin–orbit coupling, which hardly changes the ground state's gap. Unless it is said below, a deep level stays put while those edges move, so its depth changes by that edge's shift.", "No negative state was found to be stable in the gap (though the crossing (0/−1) lies only 0.25 eV inside the conduction band).", "At a charge of +1, it has 4 P at 2.49 Å, where Ge had 4 P at 2.34 Å. At a charge of 0, with one unpaired electron and 79% of the atoms' spin on four P and one Sb, it has 4 P at 2.56 Å, where Ge had 4 P at 2.34 Å.", "These energies put the crystal 4 meV per atom above its competing phases of other formulas, which is within the functional's error, so it is taken as level with them, which narrows the chemical potentials' range or fixes them.", "These further numbers aren't settled. At a charge of 0 the search for a trapped electron found one that is bound by 0.10 eV, but only 22% of it lies on its leading atom. The distortion that traps the electron costs 0.25 eV, so that its light would peak at 1.05 eV.", "The remaining notes are on the crystal's structure and ground state.", "At its size, the gap in r²SCAN is typically 20 to 40% too narrow, by our tests, and can be under half the real one."]}, "run_times": {"this_property": ["Our DFT code, r²SCAN single point (8 atoms, 4×4×4 k-mesh): 6 s on 4 vCPUs (Intel Xeon 6975P-C).", "Our DFT code, HSE06 single point with band energies (8 atoms, 75 k-points, bands at 3 k-points): 63 s on 16 vCPUs (AMD EPYC).", "Our DFT code, r²SCAN single point with band energies (8 atoms, 5×5×5 k-mesh, bands at 4 k-points): 11 s on 4 vCPUs (AMD EPYC).", "Our DFT code, r²SCAN DFPT Γ-point phonons, permittivity and Born charges with their ground state (8 atoms, 128 k-points, further k-points of its own for the field's response): 97 s on 16 vCPUs (AMD EPYC).", "pydefect, finite-size charge corrections, 15 runs: 2 to 3 s each on 4 vCPUs, summing to 33 s.", "Its runs, timed or not, include those on the perfect crystal, and any on an element, but not those behind its hull of competing phases."]}}